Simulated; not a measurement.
{"formula": "Mg2CuGa6", "space_group": "C2/m", "property": "orbital make-up of the electronic states", "method": {"name": "r²SCAN, with Löwdin's projections of the states", "program": "our DFT code", "known_error": "In our tests on 61 crystals, our DFT code and VASP agreed within 0.05 eV on a centre and 1 point on a share nine times in ten, but another choice of orbitals often changes a share by 10 to 60% of itself, and typically moves a centre by 0.1 eV, or by 0.3 for an early metal's d and 0.7 for a metal's p."}, "notes": ["Our DFT code projects the states on free atoms' orbitals, made orthogonal by Löwdin's method, and our own script averages over energy, so counts and shares are approximate.", "A shell's centre is the mean energy of the middle 80% of its filled states, over all its element's atoms, and its marks are the means around their 10% and 90% points. Its count includes its share of the bonds, so a formally empty shell has one too.", "Energies are from the Fermi level, and states are counted down to −12 eV, or −17 for Ga 4s and Ga 4p. A shell may have gaps between its marks, so its centre is a mean and needn't be a level. Weight in a distant band can pull a mark far out, and the centre too.", "Densities of states are of both spins, and are converged to about 5%, except beside narrow peaks and in dips. Those at the Fermi level are averaged over about 0.1 eV, so beside a steep edge they take in its tail.", "The rest of the states lies in shells that aren't named, such as most elements' outer s, or in no orbital, as between the atoms. Most metals' empty p shells aren't projected on, so their neighbours' counts and shares take in part of that weight."], "structure": {"cell": {"a": 9.547, "b": 5.42, "c": 6.039, "beta": 90.28}, "sites": [["Mg", "4i", 0.3353, 0, 0.1013], ["Cu", "2a", 0, 0, 0], ["Ga", "4i", 0.1699, 0, 0.6824], ["Ga", "8j", 0.0868, 0.2551, 0.3215]], "relaxed_in": "r²SCAN", "starting_structure": "a calculated one from the Alexandria database"}, "values": {"filled_shells": {"Cu 3d": {"electrons_per_atom": 9.7, "centre_eV": -3.82, "lower_mark_eV": -4.7, "upper_mark_eV": -2.8}, "Ga 4s": {"electrons_per_atom": 1.2, "centre_eV": -6.27, "lower_mark_eV": -10.5, "upper_mark_eV": -1.3}, "Ga 4p": {"electrons_per_atom": 2.4, "centre_eV": -3.99, "lower_mark_eV": -8.9, "upper_mark_eV": -0.8}}, "states_at_the_fermi_level_per_eV_per_atom": 0.33, "mean_states_per_eV_per_atom_in_ranges_from_the_fermi_level": {"−1.5 to 0 eV": 0.33, "−0.3 to 0 eV": 0.31, "0 to 0.3 eV": 0.3, "0 to 1.5 eV": 0.32}, "shares_at_the_fermi_level_percent": {"Ga 4p": 63, "Ga 4s": 21, "Cu 3d": 3, "the rest": 13}, "states_at_the_fermi_level_per_eV_per_atom_of_its_element": {"Cu 3d": 0.1, "Ga 4s": 0.1, "Ga 4p": 0.31}}, "ground_state": {"method": "r²SCAN", "program": "our DFT code", "energy_above_hull_meV_per_atom": 81, "magnetic_order": "none"}, "notes_on_the_results": {"notes": ["Within 1.5 eV of the Fermi level the density of states, per eV and atom and averaged over about 0.1 eV, is highest (0.37) at the lower end of that range. Within 1.5 eV of the Fermi level it is lowest (0.26) at +0.30 eV."]}, "run_times": {"this_property": ["Our DFT code, r²SCAN single point with density of states (9 atoms, 384 k-points, 2,156-point k-mesh for the density of states): 29 s on 16 vCPUs (AMD EPYC)."]}}